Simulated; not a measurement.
{"formula": "C14H12N2NiO4", "space_group": "P2_1/c", "property": "band gap", "method": {"name": "HSE06, without phonons or spin–orbit coupling, but for the values that name the coupling", "program": "dft", "known_error": ""}, "notes": ["If this gap lies between the filled and the empty d levels of Ni, HSE06 may overstate it, since in pyrite it sets such levels over 1 eV farther apart than GW does (Zhang and Jiang, 2021, Front. Chem. 9, 747972).", "Coordinates of k are in the reciprocal axes of the conventional cell."], "values": {"band_gap_eV": 3.23, "gap_type": "direct", "valence_top_at": "zone-boundary point k = (0.5, 0.5, 0)", "conduction_bottom_at": "zone-boundary point k = (0.5, 0.5, 0)", "least_direct_gap_eV": 3.23, "band_gap_with_spin_orbit_eV": 3.22}, "structure": {"cell": {"a": 4.804, "b": 7.309, "c": 17.265, "beta": 88.77}, "sites": [["N", "4e", 0.144, 0.1782, 0.0641], ["H", "4e", 0.0136, 0.1607, 0.7517], ["H", "4e", 0.0972, 0.6619, 0.9832], ["H", "4e", 0.1019, 0.0559, 0.3274], ["H", "4e", 0.2883, 0.6187, 0.2785], ["H", "4e", 0.389, 0.2161, 0.6476], ["H", "4e", 0.4643, 0.0517, 0.4265], ["Ni", "2a", 0, 0, 0], ["C", "4e", 0.1732, 0.1626, 0.7949], ["C", "4e", 0.2242, 0.1779, 0.3371], ["C", "4e", 0.324, 0.0068, 0.8104], ["C", "4e", 0.3341, 0.1617, 0.1155], ["C", "4e", 0.4203, 0.668, 0.59], ["C", "4e", 0.425, 0.1743, 0.3931], ["C", "4e", 0.4737, 0.5054, 0.6319], ["O", "4e", 0.0403, 0.1462, 0.5585], ["O", "4e", 0.2366, 0.676, 0.5348]], "relaxed_in": "r²SCAN+rVV10", "starting_structure": "a measured one from the Crystallography Open Database"}, "ground_state": {"method": "r²SCAN+rVV10", "program": "dft", "energy_above_hull_meV_per_atom": 288, "band_gap_eV": 1.79, "magnetic_order": "none"}, "notes_on_the_results": {"notes": ["The gap with spin–orbit coupling is HSE06's, less the 0.01 eV that the coupling takes from the gap in r²SCAN on this structure.", "The remaining notes are on the crystal's structure and ground state.", "Its volume ends 7% smaller than in the measured structure from which it began. The calculation leaves out thermal and zero-point expansion."]}, "run_times": {"this_property": ["HSE06 single point with band energies (66 atoms, 18 k-points, bands at 8 k-points): 69 s on 32 vCPUs (Intel Xeon).", "r²SCAN single point, 2 runs (66 atoms): 7 s (16 k-points) and 12 s (64 k-points) on 16 vCPUs (AMD EPYC).", "r²SCAN single point with band energies, 2 runs (66 atoms, 16 k-points): 13 s (bands at 48 k-points) and 17 s (bands at 56 k-points) on 16 vCPUs (AMD EPYC).", "r²SCAN+SOC single point with band energies (66 atoms, 16 k-points, with a search for the band edges over many further k-points): 18 s on 16 vCPUs (AMD EPYC).", "Together these used 55 vCPU-minutes.", "Of these, the runs added for a study of the band edges with spin–orbit coupling (methods run: r²SCAN, r²SCAN+SOC) used 18 vCPU-minutes.", "A calculation may also rest on runs that weren't added for it."]}}